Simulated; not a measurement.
{"formula": "MgZrWO6", "space_group": "P4_2nm", "property": "Pockels effect", "method": {"name": "r²SCAN perturbation theory for χ⁽²⁾, the Raman tensors, the Born charges and the vibrations at Γ, in a clamped cell at 0 K and at low optical frequency", "program": "The DFT code, with our own scripts for combining those by Veithen, Gonze and Ghosez's formula", "known_error": "In our tests on ten bulk crystals with gaps over 1.5 eV in r²SCAN, a main entry was typically 16% from the measured one and 0.6 to 1.3 times it, but three or four times off against films of AlN and GaN, and other entries were rougher."}, "notes": ["r is in Voigt's notation, with x, y and z along a, b and c. Symmetry gives the entries that aren't listed, and all change sign in the inverted crystal.", "Each largest value is over all polarisations of the light and directions of the field. The field's sense, which isn't given, is the one that makes r positive, and its parts' signs follow that.", "A field E changes the refractive index n by −n³rE/2.", "The values leave out spin–orbit coupling.", "The remaining notes are on the crystal's structure and ground state.", "The gap in r²SCAN is typically 20 to 30% too narrow, by our tests."], "values": {"largest_r_pm_per_V": 8.56, "largest_n3r_pm_per_V": 97.8, "largest_n3r_over_the_permittivity_along_the_field_pm_per_V": 3.22, "of_the_largest_r": {"light_polarised": "along c", "field": "along c", "electrons_part_pm_per_V": 1.02, "ions_part_pm_per_V": 7.55, "clamped_permittivity_along_the_field": 30.4, "vibrations_that_give_most": [{"frequency_cm-1": 311, "part_pm_per_V": 4.83, "kinetic_energy": "54% on O and 42% on W"}, {"frequency_cm-1": 261, "part_pm_per_V": 2.36, "kinetic_energy": "68% on Zr and 26% on O"}]}, "r_pm_per_V": {"r33": -8.56, "r51": 2.28, "r13": 2.1}, "electrons_parts_pm_per_V": {"r33": -1.02, "r51": 0.15, "r13": 0.16}, "ions_parts_pm_per_V": {"r33": -7.55, "r51": 2.13, "r13": 1.94}, "refractive_indices_for_light_polarised": {"across c": 2.18, "along c": 2.252}}, "structure": {"cell": {"a": 4.75, "c": 9.275}, "sites": [["Mg", "2a", 0, 0, 0], ["Zr", "2a", 0, 0, 0.3316], ["W", "2a", 0, 0, 0.667], ["O", "4c", 0.1906, 0.1906, 0.5149], ["O", "4c", 0.1908, 0.1908, 0.8217], ["O", "4c", 0.2126, 0.2126, 0.1691]], "relaxed_in": "r²SCAN", "starting_structure": "a calculated one from the Alexandria database"}, "ground_state": {"method": "r²SCAN", "program": "dft", "energy_above_hull_meV_per_atom": 73, "magnetic_order": "none"}, "notes_on_the_results": {"notes": ["The electrons' response keeps r²SCAN's own gap, which is about 2.9 eV on its k-mesh, though a mesh can miss the band edges. The cell is clamped, as above its acoustic resonances, so the part that a piezoelectric strain adds is left out.", "The product n³r is largest for about the same light and field as r.", "The ratio of n³r to the clamped permittivity along the field is largest for about the same light and field as r."]}, "run_times": {"this_property": ["r²SCAN DFPT Raman tensors and χ⁽²⁾ with their ground state (18 atoms, 75 k-points, further k-points of its own for the field's response): 76 s on 16 vCPUs (Intel Xeon).", "r²SCAN DFPT Γ-point phonons, permittivity and Born charges with their ground state (18 atoms, 64 k-points, further k-points of its own for the field's response): 26 s on 16 vCPUs (AMD EPYC).", "Together these used 27 vCPU-minutes."]}}